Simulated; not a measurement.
{"formula": "Ba2SrCa", "space_group": "F-43m", "property": "plasma frequency and Fermi velocity", "method": {"name": "r²SCAN", "program": "The DFT code and BoltzTraP2 26.3.1", "known_error": "In our tests on 28 metals, its plasma frequencies missed the measured ones by 13% in the median and were mostly too high, most of all in the magnets Fe and FeSn, at 1.7 and 2.6 times the measured."}, "notes": ["BoltzTraP2 interpolated the bands from 2891 irreducible k-points. The sums over the Fermi surface are at 300 K, without spin–orbit coupling, averaged over magnetic domains. The plasma frequency is Drude's, unscreened. All electrons are taken to have one mean free path λ, which isn't calculated. Correlations that make electrons heavier are left out.", "These are the figures of the magnetic order that is given, and can change much with that order."], "caution": "The crystal's structure or ground state is in some doubt; see the notes after the results.", "structure": {"cell": {"a": 9.641}, "sites": [["Ba", "4a", 0, 0, 0], ["Ba", "4c", 0.25, 0.25, 0.25], ["Sr", "4b", 0.5, 0.5, 0.5], ["Ca", "4d", 0.75, 0.75, 0.75]], "relaxed_in": "r²SCAN", "starting_structure": "a calculated one from the Open Quantum Materials Database"}, "values": {"plasma_frequency_eV": 1.4, "rms_fermi_velocity_1e5_m_per_s": 2.27, "resistivity_times_mean_free_path_1e-16_ohm_m2": 61.9}, "ground_state": {"method": "r²SCAN", "program": "dft", "energy_above_hull_meV_per_atom": 23, "magnetic_order": "antiferromagnetic"}, "notes_on_the_results": {"notes": ["On their own k-mesh, these sums have 0.82 states per eV and atom at the Fermi level.", "The remaining notes are on the crystal's structure and ground state.", "Only some starts reach its moments, and DFT often gives such a metal moments that the real one lacks, so this one's may not be real.", "In its magnetic order, a distortion strains the crystal by up to 0.2% and shifts atoms by up to 0.05 Å, which is averaged out in the structure that is given."]}, "run_times": {"this_property": ["r²SCAN single point with band energies, 13 runs (8 atoms, 512 k-points, spin-polarised): from 46 s (bands at 28 k-points) to 2.9 min (bands at 1,030 k-points) on 16 vCPUs (AMD EPYC), summing to 23 min.", "BoltzTraP2, band interpolation and Boltzmann transport, 6 runs (8 atoms, 20 bands): from 3 s (28 irreducible k-points) to 79 s (2,891 irreducible k-points) on 4 vCPUs (Intel Xeon), summing to 1.7 min.", "Together these used 6.4 vCPU-hours."]}}